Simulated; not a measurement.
{"formula": "Dy3NS3", "space_group": "Pnma", "property": "elastic stiffness", "method": {"name": "r²SCAN, from the stresses under strains of about 1% with the atoms relaxed, at 0 K", "program": "our DFT code", "known_error": "In our tests of r²SCAN on semiconductors and insulators without moments, the bulk modulus was typically 6% from the measured one (167 crystals), and the shear modulus 4%, mostly too high (57)."}, "notes": ["The constants are the independent ones, in Voigt's notation, with x along a and y in the plane of a and b.", "The first three moduli are a polycrystal's, as Hill's means of Reuss's and Voigt's bounds, and they give the sound speeds and the Debye temperature. The hydrostatic bulk modulus is a single crystal's, in the limit of zero pressure. The minimum conductivity is Cahill's estimate of what vibrations alone would carry in the same solid fully disordered, at high temperature, and isn't the crystal's.", "An elastically stable crystal can still have unstable vibrations.", "With 4f held in the core, any softening from those electrons' order or their response to a strain is left out. In our tests on 19 such crystals of trivalent lanthanides, eight of them elements, the bulk modulus was typically 4% from the measured one.", "The remaining notes are on the crystal's structure and ground state.", "Dy is calculated as trivalent, with its 4f electrons held in the core, so their moment and levels are left out. Its PAW file is pslibrary's, regenerated with an added f projector that was set by agreement with VASP.", "The gap in r²SCAN is typically 20 to 30% too narrow, by our tests."], "caution": "The crystal's structure or ground state is in some doubt; see the notes after the results.", "structure": {"cell": {"a": 11.92, "b": 3.814, "c": 12.867}, "sites": [["Dy", "4c", 0.0486, 0.25, 0.1425], ["Dy", "4c", 0.065, 0.25, 0.6323], ["Dy", "4c", 0.2104, 0.25, 0.8591], ["N", "4c", 0.0335, 0.25, 0.7982], ["S", "4c", 0.0942, 0.25, 0.4015], ["S", "4c", 0.2764, 0.25, 0.1915], ["S", "4c", 0.3674, 0.25, 0.4902]], "relaxed_in": "r²SCAN", "starting_structure": "a calculated one from the Materials Project"}, "values": {"bulk_modulus_GPa": 75.2, "shear_modulus_GPa": 38.3, "young_modulus_GPa": 98.1, "poisson_ratio": 0.28, "elastically_stable": true, "elastic_constants_GPa": {"C11": 126, "C12": 44.9, "C13": 48.3, "C22": 166, "C23": 56.9, "C33": 97.9, "C44": 49.9, "C55": 44.7, "C66": 25.4}, "density_g_per_cm3": 6.79, "hydrostatic_bulk_modulus_GPa": 73.6, "bulk_modulus_bounds_GPa": [73.6, 76.8], "shear_modulus_bounds_GPa": [36.5, 40.0], "universal_anisotropy_index": 0.53, "bulk_over_shear_modulus": 1.97, "young_moduli_along_x_y_z_GPa": [100, 131, 68.9], "linear_compressibilities_along_x_y_z_per_TPa": [4.52, 2.57, 6.49], "longitudinal_sound_speed_km_per_s": 4.31, "transverse_sound_speed_km_per_s": 2.37, "mean_sound_speed_km_per_s": 2.65, "debye_temperature_K": 286, "minimum_lattice_thermal_conductivity_W_per_m_K": 0.66}, "ground_state": {"method": "r²SCAN", "program": "our DFT code", "energy_above_hull_meV_per_atom": 6, "magnetic_order_without_4f_moments": "none"}, "notes_on_the_results": {"notes": ["The remaining notes are on the crystal's structure and ground state.", "Learned potentials relaxed some other structures of this formula and put them higher, and DFT didn't calculate them, so one may still be lower."]}, "run_times": {"this_property": ["Our DFT code, r²SCAN relaxation in a fixed cell for the elastic constants, 7 runs (28 atoms, 32 k-points): from 27 s (4 steps) to 51 s (6 steps) on 16 vCPUs (AMD EPYC), summing to 4.8 min."]}}